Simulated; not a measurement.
{"formula": "BaRuO4F", "space_group": "P-1", "property": "band gap and magnetic moments under pressure", "method": {"name": "r²SCAN, from cells of slightly less and more volume with the shape and atoms relaxed, at 0 K", "program": "dft", "known_error": "In our tests of r²SCAN on nine mostly stiff crystals without moments, the gap's dE/d ln V was on average 1.0 eV from the measured one and its dE/dP 7 meV per GPa, though a soft crystal's error per GPa can be many times that, and those tests say nothing of a magnet's slopes."}, "notes": ["The remaining notes are on the crystal's structure and ground state.", "r²SCAN can choose the wrong magnetic order, or give one to a crystal that really has none."], "caution": "Some of these results are doubtful; see the notes after them.", "values": {"gap_slope_with_pressure_meV_per_GPa": null, "gap_slope_with_log_volume_eV": null, "least_direct_gap_slope_with_log_volume_eV": null, "log_moment_slope_with_log_volume": null, "hydrostatic_bulk_modulus_GPa": null}, "structure": {"cell": {"a": 4.775, "b": 7.146, "c": 7.77, "alpha": 67.47, "beta": 72.45, "gamma": 89.09}, "sites": [["Ba", "2i", 0.139, 0.3549, 0.2461], ["Ru", "2i", 0.3763, 0.1466, 0.7379], ["O", "2i", 0.1098, 0.944, 0.8408], ["O", "2i", 0.2248, 0.3514, 0.6], ["O", "2i", 0.3171, 0.9177, 0.4096], ["O", "2i", 0.4975, 0.7783, 0.1119], ["F", "2i", 0.3026, 0.5779, 0.8749]], "relaxed_in": "r²SCAN", "starting_structure": "a calculated one from the Alexandria database"}, "ground_state": {"method": "r²SCAN", "program": "dft", "energy_above_hull_meV_per_atom": 71, "band_gap_eV": 0.31, "magnetic_order": "antiferromagnetic", "kind_of_order_is_decided_in_this_method": false}, "notes_on_the_results": {"notes": ["Under pressure the cell has a strain that costs next to nothing, so no slope is given.", "Its elastic constants didn't settle whether the structure is mechanically stable, and these results are for it with its symmetry kept.", "The remaining notes are on the crystal's structure and ground state.", "The crystal's relaxation began in space group C2/m with 14 atoms in the primitive cell, and didn't keep that symmetry.", "The magnetic order is undecided, since the lowest states are too close to rank with confidence.", "The pattern of the opposed spins is in doubt, since the order that was lowest in rougher runs seems to lack a change of structure by which the ground state gained. The gap depends on the order: in r²SCAN and on the same k-points, another state, with a net moment of 1.0 μB per formula unit, has a gap that is 0.06 eV narrower.", "Without a U, the gap in r²SCAN of a compound with moments on an open d shell can be several times too narrow.", "The ground state leaves out spin–orbit coupling, which is strong on Ru, and can change or remove the moments, and with them the order and any gap."]}, "run_times": {"this_property": ["r²SCAN relaxation in a fixed cell, 7 runs (28 atoms, 80 k-points, spin-polarised): from 2.7 min (4 steps) to 3.7 min (5 steps) on 16 vCPUs (AMD EPYC), summing to 23 min."]}}